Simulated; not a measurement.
{"formula": "Co2Pd6Cu", "space_group": "P-6m2", "property": "altermagnetism and spin splitting", "method": {"name": "r²SCAN", "program": "dft", "known_error": "Its classing of a given order agreed with a second analysis for all 137 antiferromagnets in our tests, and r²SCAN overstated the largest splitting by 40% in the one metal that we set against photoemission (Yang et al., arXiv:2405.12575)."}, "notes": ["The remaining notes are on the crystal's structure and ground state.", "r²SCAN puts the magnetic metals Cr, Fe and Co too low in energy beside many of their compounds, so one that has been made can seem unstable, most of all where that element is among its competing phases.", "r²SCAN can give a metal moments that are too large, or that the real one lacks, and can choose the wrong order."], "values": {"is_altermagnet": true, "largest_spin_moment_within_a_sphere_μB": 2.26, "wave_type": "g", "mean_splitting_in_the_top_1_eV_of_filled_states_eV": 0.005, "mean_splitting_in_the_bottom_1_eV_of_empty_states_eV": 0.004, "largest_splitting_in_those_filled_states_eV": 0.091, "largest_spin_polarisation_of_a_current_percent": 0, "is_clearly_below_other_sorts_of_order": false, "best_other_order_less_best_altermagnet_meV_per_magnetic_atom": -2.0}, "structure": {"cell": {"a": 2.703, "c": 19.969}, "sites": [["Co", "2g", 0, 0, 0.3284], ["Pd", "2g", 0, 0, 0.1058], ["Pd", "2h", "1/3", "2/3", 0.2245], ["Pd", "2h", "1/3", "2/3", 0.4323], ["Cu", "1c", "1/3", "2/3", 0]], "relaxed_in": "r²SCAN", "starting_structure": "a calculated one from the Alexandria database"}, "ground_state": {"method": "r²SCAN", "program": "dft", "energy_above_hull_meV_per_atom": 74, "magnetic_order": "antiferromagnetic"}, "notes_on_the_results": {"notes": ["In the calculated order, spins are parallel out to 5.41 Å, and opposed in all of the Co–Co pairs at 6.85 Å and in none at 7.15 Å. The real crystal's pattern can be another.", "It is an altermagnet, of g-wave type. No translation or inversion takes one spin's atoms to the other's, but a sixfold rotoinversion does. So the two spins' bands are split, with a sign that changes across four surfaces through Γ. Of the orders that were searched, the best that isn't an altermagnet lies within 4 meV per Co of it, which is too close to rank. The two oppose about the same shares of the near pairs of spins, so a list of orders by those shares may show them as one. An order that alternates from cell to cell is no altermagnet. For each of the 3 distinct ways to double the cell, the one that is most like this order was also run, with no atom moved from this order's own relaxed structure. The lowest of those, which alternates across the (001) planes, lies within 4 meV per Co of it, which is too close to rank. The energy that is given for the best other order counts the lowest of the doubled cells too.", "The splittings leave out spin–orbit coupling, and are between each band and the same band of the other spin at its k-point. A mean splitting is over a mesh of 1,009 k-points that is skewed to keep off the planes where symmetry allows no splitting. The largest splitting found in the top 1 eV of the filled states is 0.091 eV, between −0.79 and −0.69 eV from the Fermi level, at a point near k = (0.38, 0, 0.25). Bands are paired in order of energy, which understates a splitting where they cross. By its symmetry, a current is unpolarised in every direction. Here k is in the reciprocal axes of the conventional cell."]}, "run_times": {"this_property": ["r²SCAN single point with band energies (9 atoms, 1,296 k-points, bands at 504 k-points, spin-polarised): 2.5 min on 16 vCPUs (Intel Xeon).", "r²SCAN single point, 2 runs (spin-polarised): 65 s (9 atoms, 392 k-points) and 1.8 min (18 atoms, 196 k-points) on 4 vCPUs (Intel Xeon).", "r²SCAN single point, 2 runs (18 atoms, 196 k-points, spin-polarised): 60 to 82 s each on 16 vCPUs (Intel Xeon).", "Together these used 89 vCPU-minutes."]}}